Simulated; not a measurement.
{"formula": "TaRh2Cu", "space_group": "Fm-3m", "property": "optical response and colour of a metal", "method": {"name": "r²SCAN", "program": "dft", "known_error": "In our tests on 21 metals, its reflectance near 633 nm missed the measured one by 4 percentage points in the median, but by 19 to 28 in copper, TiN and AuAl₂, and in an earlier test by 38 in VN."}, "notes": ["The spectrum is that of independent particles, without local fields or spin–orbit coupling. The free electrons' damping isn't calculated, but taken as 0.1 eV. The transitions between bands are smeared by 0.1 eV, and their lifetimes, which would smooth peaks and dips, are left out.", "A reflectance is a flat surface's at normal incidence, and the colour is that of its mirror reflection in daylight. They and ε are means over polarisations. The film is free-standing and has that mean ε, and the sunlight is AM1.5G. The sphere is far smaller than the wavelength, and a value for a range is a mean over photon energy. The dip is the lowest clear local minimum from 390 to 750 nm, and its place is only rough.", "r²SCAN puts the filled d bands of Cu too high, so any transitions from them begin too low, in a true metal by some tenths of an eV.", "The lowest plasmon is taken as the first energy at which ε₁ rises through zero with an ε₂ under 2, or under 5 if that zero is sharp. The strongest peak of energy loss can lie far higher. Over 8 eV ε₁ often grazes zero, so the plasmon can be many eV wide, and another zero could have counted. Its energy hasn't been tested against measurement."], "values": {"unscreened_plasma_energy_of_free_electrons_eV": 3.57, "lowest_plasmon_eV": 14.35, "interband_onset_eV": null, "reflectance_percent": {"450 nm": 56, "550 nm": 48, "633 nm": 40, "650 nm": 44}, "permittivity_at_633_nm": {"ε1": 5.0, "ε2": 12}, "dip_in_reflectance": {"wavelength_nm": 620, "reflectance_percent": 39}, "interband_ε2": {"0.5 eV": 37, "0.75 eV": 44, "1 eV": 49, "1.25 eV": 44, "1.5 eV": 36, "2 eV": 12, "3 eV": 22, "5 eV": 9.1}, "colour_CIELAB": {"L*": 74, "a*": -4, "b*": -8, "C*": 9}, "sunlight_absorbed_by_an_opaque_piece_percent": 43, "daylight_through_a_10_nm_film_percent": 23, "absorption_of_a_small_sphere_in_water_um2_per_um3": {"400 to 700 nm": 9.6, "700 to 1350 nm": 4.0}, "mean_interband_ε2_from_800_to_2500_nm": 43}, "structure": {"cell": {"a": 6.095}, "sites": [["Ta", "4a", 0, 0, 0], ["Rh", "8c", 0.25, 0.25, 0.25], ["Cu", "4b", 0.5, 0.5, 0.5]], "relaxed_in": "r²SCAN", "starting_structure": "a calculated one from the Open Quantum Materials Database"}, "ground_state": {"method": "r²SCAN", "program": "dft", "energy_above_hull_meV_per_atom": 0, "magnetic_order": "none"}, "notes_on_the_results": {"notes": ["The mean ε₁ first rises through zero at 0.48 eV, but with an ε₂ of 48 that is too damped to count as a plasmon. The lowest zero that is sharp, or has little loss, is the plasmon at 14.35 eV.", "Up to 8 eV, the mean ε₂ of the transitions between bands has local peaks of 49 at 1.0 eV, 28 at 2.6 eV, 27 at 3.8 eV and 11 at 5.8 eV. It is already over 1 at 0.3 eV, the lowest energy that is looked at, so no onset is given. A clear window, in which it stays under 1 just above the plasmon, is looked for only where the plasmon lies under 5 eV.", "Between 0.5 and 5 eV, a small sphere of it in water absorbs with its most prominent peak at 1.88 eV, where its cross-section for each volume is 14 μm² per μm³ and ε is 0.36 + 14i. By 5 eV that cross-section has risen further, to 55. The sphere's plasmon needs ε₁ near −3.5 and a small ε₂.", "The remaining notes are on the crystal's structure and ground state.", "The crystal's relaxation began in space group Pmmn with 8 atoms in the primitive cell, and ended within 0.03 Å of the higher symmetry of space group Fm-3m."]}, "run_times": {"this_property": ["r²SCAN single point with independent-particle optics (4 atoms, 1,024 k-points, 68 bands, k·p interpolation between the k-points): 15 s on 4 vCPUs (AMD EPYC)."]}}